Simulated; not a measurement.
{"formula": "Pb4Eu3BiO14", "space_group": "R-3m", "property": "effective masses", "method": {"name": "r²SCAN without spin–orbit coupling or phonons, as the bare bands' conductivity masses, averaged over each edge's carriers at 300 K", "program": "The DFT code and BoltzTraP2 26.3.1"}, "notes": ["A carrier's mass is the harmonic mean over directions.", "The distance to the next band is the least at one k-point, among the states within 0.1 eV of the edge.", "A density-of-states mass is that of one band with both spins which would hold as many carriers.", "Spin–orbit coupling on its heavy atoms can change the masses markedly.", "The moments are held in their order, which a real crystal may have lost at 300 K. Another order, even of nearly the same energy, can halve or double a heavy mass.", "Coordinates of k are in the reciprocal axes of the conventional cell.", "The remaining notes are on the crystal's structure and ground state.", "r²SCAN puts Eu's filled 4f levels too high, which narrows the gap of a compound of divalent Eu or closes it, and its volume can be 5% too small. It also binds trivalent Eu too weakly, by about 0.6 eV for each Eu atom beyond its usual error, in our test against measurement.", "Beside the open 4f shell of trivalent Ce, Eu or Yb, the gap in r²SCAN usually opens at the 4f levels, and was 4 to 8 times too narrow in our tests on five oxides.", "r²SCAN can choose the wrong magnetic order, or give one to a crystal that really has none."], "caution": "Some of these results are doubtful; see the notes after them.", "structure": {"cell": {"a": 7.647, "c": 18.719}, "sites": [["Pb", "3a", 0, 0, 0], ["Pb", "9d", 0.5, 0, 0.5], ["Eu", "9e", 0.5, 0, 0], ["Bi", "3b", 0, 0, 0.5], ["O", "6c", 0, 0, 0.3729], ["O", "18h", 0.145, 0.855, 0.1983], ["O", "18h", 0.1461, 0.8539, 0.948]], "relaxed_in": "r²SCAN", "starting_structure": "a guess, made by putting other elements into another crystal's structure, and relaxing or resizing it with learned potentials"}, "values": {"electron_mass_mₑ": 5.4, "electron_masses_by_direction_mₑ": {"in the ab plane": 6.1, "along c": 4.5}, "electron_density_of_states_mass_mₑ": 3.2, "effective_density_of_conduction_states_at_300_K_per_cm3": 1.4e+20, "conduction_bottom_at": "Γ", "distance_to_the_next_conduction_band_of_its_spin_eV": 0.06, "distance_to_the_conduction_bottom_of_the_other_spin_eV": 1.28, "hole_mass_mₑ": 1.9, "hole_masses_by_direction_mₑ": {"in the ab plane": 3.9, "along c": 0.93}, "hole_density_of_states_mass_mₑ": 1.4, "effective_density_of_valence_states_at_300_K_per_cm3": 4.3e+19, "valence_top_at": "zone-boundary point k = (0, 0, 1.5)", "distance_to_the_next_valence_band_of_its_spin_eV": 0.05, "distance_to_the_valence_top_of_the_other_spin_eV": 0.28}, "ground_state": {"method": "r²SCAN", "program": "dft", "energy_above_hull_meV_per_atom": 3, "magnetic_order": "ferromagnetic", "kind_of_order_is_decided_in_this_method": false}, "notes_on_the_results": {"notes": ["The gap of these bands, 0.30 eV, is well under HSE06's, 2.39, so their edges may be other states than the real ones, or have other shapes.", "The remaining notes are on the crystal's structure and ground state.", "Its Eu has a moment of about 6 μB, which marks it as trivalent, or nearly so. The real trivalent ion has no moment in its ground state, since its orbital moment, which is left out here, cancels its spin. r²SCAN also puts its one empty majority-spin 4f level at or just above the Fermi level, which closes any real gap or makes it far too narrow.", "The magnetic order is undecided, since the lowest states are too close to rank with confidence.", "The gap depends on the order: in r²SCAN and on the same k-points, another state, with opposed spins and no net moment, has a gap that is 0.21 eV wider."], "on_the_method": {"known_error": "We have no test on magnets or on bands as narrow as its electrons', whose masses depend strongly on the functional, and whose real carriers often hop as small polarons."}}, "run_times": {"this_property": ["r²SCAN single point with band energies, 5 runs (22 atoms, 128 k-points, spin-polarised): from 24 s (bands at 32 k-points) to 2.0 min (bands at 150 k-points) on 16 vCPUs (Intel Xeon), summing to 5.9 min.", "BoltzTraP2, band interpolation and Boltzmann transport (22 atoms, 12 bands, 328 irreducible k-points): 9 s on 4 vCPUs (AMD EPYC).", "Together these used 96 vCPU-minutes."]}}